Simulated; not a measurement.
{"formula": "C2H5Li2NO6S", "space_group": "Pna2_1", "property": "Bader charges", "method": {"name": "r²SCAN+rVV10, with Bader's analysis of the density", "program": "our DFT code", "known_error": "In our tests on over 100 crystals, our DFT code's and VASP's mean charges of an element differed by 0.01 e in the median, and by about 0.3 e at most, in perchlorates, where our DFT code's match a calculation with all the electrons."}, "notes": ["Sites are numbered by element in the order of the structure's list, and are given only where an element's atoms differ by 0.05 e or more.", "A Bader charge is not an oxidation state: in a salt it's usually smaller, and in an alloy it also counts how the atoms share the space.", "Our own script averages the atoms' charges, and gives any maximum of the density on a bond between two like atoms of a non-metal or metalloid to those atoms.", "The remaining notes are on the crystal's structure and ground state.", "The gap in r²SCAN+rVV10 is typically 20 to 30% too narrow, by our tests."], "values": {"mean_charges_e": {"Li": 0.91, "C": 1.03, "O": -1.42, "N": -1.14, "H": 0.34, "S": 4.09}, "charges_of_unlike_sites_e": {"C1": 0.26, "C2": 1.79, "O1": -1.43, "O2": -1.32, "O3": -1.33, "O4": -1.48, "O5": -1.48, "O6": -1.48, "H1": 0.51, "H2": 0.1, "H3": 0.5, "H4": 0.49, "H5": 0.12}, "mean_basin_volumes_Å3": {"Li": 3.0, "C": 6.3, "O": 16.5, "N": 12.0, "H": 3.7, "S": 3.4}}, "structure": {"cell": {"a": 16.231, "b": 4.934, "c": 7.566}, "sites": [["Li", "4a", 0.1926, 0.2234, 0], ["Li", "4a", 0.2059, 0.2243, 0.4397], ["C", "4a", 0.0519, 0.7053, 0.6987], ["C", "4a", 0.0926, 0.4315, 0.7245], ["O", "4a", 0.0771, 0.7433, 0.2413], ["O", "4a", 0.0976, 0.3379, 0.8779], ["O", "4a", 0.1186, 0.3203, 0.5859], ["O", "4a", 0.1909, 0.4238, 0.2212], ["O", "4a", 0.1935, 0.8407, 0.0544], ["O", "4a", 0.2095, 0.8473, 0.3744], ["N", "4a", 0.0113, 0.7991, 0.8624], ["H", "4a", 0.015, 0.0127, 0.3423], ["H", "4a", 0.0055, 0.6923, 0.5947], ["H", "4a", 0.0354, 0.3291, 0.4013], ["H", "4a", 0.0521, 0.8076, 0.9657], ["H", "4a", 0.0983, 0.8545, 0.6604], ["S", "4a", 0.1669, 0.7144, 0.2241]], "relaxed_in": "r²SCAN+rVV10", "starting_structure": "a measured one from the Crystallography Open Database"}, "ground_state": {"method": "r²SCAN+rVV10", "program": "our DFT code", "energy_above_hull_meV_per_atom": 57, "magnetic_order": "none"}, "run_times": {"this_property": ["Our DFT code, r²SCAN+rVV10 single point with Bader charges (68 atoms, 64 k-points): 47 s on 16 vCPUs (AMD EPYC)."]}}